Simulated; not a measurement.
{"formula": "PrGeSi", "space_group": "Imma", "property": "electric field gradients and quadrupole couplings", "method": {"name": "r²SCAN", "program": "our DFT code", "known_error": "In our tests on 74 crystals, 83 quadrupole couplings of various elements lay typically 10% from the measured ones, and within 25% four times in five, though small ones can be far off."}, "notes": ["The gradients are for atoms at rest. Vzz is the tensor's principal value of largest size. A coupling is the size of eQVzz/h, for the isotope's tabulated quadrupole moment Q (Stone, IAEA, INDC(NDS)-0833, 2021).", "In our tests on five metals of lanthanides with 4f in the core, each relaxed in both codes, our DFT code's and VASP's gradients at atoms other than the lanthanide and Pt differed by up to a quarter, and small ones and their asymmetries by more.", "Any hyperfine field from the 4f moments of Pr is left out.", "The remaining notes are on the crystal's structure and ground state.", "Pr is calculated as trivalent, with its 4f electrons held in the core, so their moment and levels are left out. Its PAW file is pslibrary's, regenerated with an added f projector that was set by agreement with VASP."], "caution": "Some of these results are doubtful; see the notes after them.", "structure": {"cell": {"a": 4.188, "b": 4.195, "c": 15.227}, "sites": [["Pr", "4e", 0, 0.25, 0.1281], ["Ge", "4e", 0, 0.25, 0.5488], ["Si", "4e", 0, 0.25, 0.7127]], "relaxed_in": "r²SCAN", "starting_structure": "a calculated one from the Materials Project"}, "values": {"sites": {"Pr": {"Vzz_1e21_V_per_m2": null}, "Ge": {"Vzz_1e21_V_per_m2": -10.3, "asymmetry": 0.33, "Vzz_axis": "along a", "isotope": "73Ge", "quadrupole_coupling_size_MHz": 48.9, "highest_NQR_line_MHz": 8.07}, "Si": {"Vzz_1e21_V_per_m2": -2.43, "asymmetry": 0.07}}}, "ground_state": {"method": "r²SCAN", "program": "our DFT code", "energy_above_hull_meV_per_atom": 47, "magnetic_order_without_4f_moments": "none"}, "notes_on_the_results": {"notes": ["In 10²¹ V/m², Vzz comes out as +3.99 (asymmetry 0.86) at Pr. That isn't given as a value, since the 4f electrons are frozen as a round shell, which leaves out their own gradient.", "By Löwdin's projections, Ge's p orbital along the axis of Vzz holds 1.11 electrons, and the two across it 0.86 each on average. These counts move charge from anions to cations, so they compare only between sites with like neighbours, and to about 0.03 electron. In our tests such counts followed large changes of a gradient, but not always those of about 10%.", "At Si, a coarser mesh of k-points may change the gradient by up to a quarter, or by 0.04 × 10²¹ V/m² where it is small.", "Where the asymmetry is near 1, Vzz's sign and axis say little."]}, "run_times": {"this_property": ["Our DFT code, r²SCAN single point with electric field gradients, 2 runs (6 atoms): 10 s (1,728 k-points) and 16 s (3,087 k-points) on 16 vCPUs (AMD EPYC).", "Our DFT code, r²SCAN single point (6 atoms, 720 k-points): 23 s on 4 vCPUs (AMD EPYC).", "Together these used 8.5 vCPU-minutes."]}}